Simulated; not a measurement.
{"material": "amorphous Nb₀.₉Si₀.₁O₂.₄₅ on monolayer MoS₂", "family": "amorphous insulators on monolayer channels", "design": {"channel": "MoS2", "host": "Nb", "guest": "Si", "share": 0.1, "nitrogen": 0}, "what": "one periodic stack of amorphous Nb₀.₉Si₀.₁O₂.₄₅ and monolayer MoS₂, with two interfaces", "formula": "Mo12Nb28H8O80S24Si3", "method": "A stack is periodic, with one perfect trigonal prismatic sheet of 12 formula units between the two faces of a film of the insulator. The film was melted and quenched alone by the learned potential PET-MAD, with every mass set to 25 u, and four hydrogens on each face, which extra anions balance (two H₂O in an oxide). Restraints kept it within 21 Å, the anions apart, and each hydrogen on an anion near its face. That potential, with D3's dispersion, laid the sheet on the film and set the stack's height. Then r²SCAN+rVV10 relaxed its atoms for up to about eight steps at Γ, and r²SCAN at one other k-point lined up the sheet and the film's middle by the potentials at their atoms. The insulator's edges are medians over 6 cells of the glass alone, which PET-MAD quenched and r²SCAN relaxed. They are from PBE0 with 1/ε∞ of exact exchange, in one snapshot of PET-MAD's zero-point and 300 K vibrations. The sheet is cut from the 2H crystal, as r²SCAN+rVV10 relaxes that. Its edges are the free sheet's in HSE06, each moved as spin–orbit coupling moves r²SCAN's. The code is our DFT code, but for the crystal, the spin–orbit shifts and the glass's ε∞, which are VASP's.", "check_against_measurements": {"summary": "This method failed its check, against 20 barriers for holes by photoemission on MoS₂ and WS₂ of one or more layers. A change of insulator was 1.31 eV off (root mean square), where 0.5 was allowed and predicting no change gives 1.28. The values were 1.0 eV off, and the worst, one each of TiO₂ and ZnO, 2.5 eV. Three changes of channel on silica were 0.95 eV off, against 0.57. Six conduction edges by internal photoemission were from 0.4 eV too low to 1.4 eV too high. These figures are from before hydrogen was tethered to the anions in the melt. The channel's gap, which the barrier for electrons subtracts, is unchecked, as are the density, the permittivity and the bonds.", "properties": {}}, "caveats": ["The barriers rest on the dipoles of the film's faces, which the potential and the assumed amount of hydrogen set, and the standard errors leave that out. The potential feels no long-range field, and nothing keeps a film unpolarised. So a stack's barriers are for the film's middle, between faces whose own can differ by 2 eV. An insulator that is grown on a sheet may meet it quite differently, and its screening of the sheet's gap isn't included.", "A stack has a gap if r²SCAN gives it over 0.3 eV at its one k-point. The others are averaged in, and the mean is unsound if they are the majority.", "By our own rule, a cell is partly crystallised if its cations' strongest Bragg peak is over half a perfect crystal's. Glassy ones have 0.15 to 0.4 of it, and some lie between.", "The hybrid's gaps of these glasses can miss those of real films by about 2 eV either way. Silica's is 9.9 eV against a measured 8.9 (Afanas'ev and Stesmans, 2000).", "The quick quench leaves defects in some films, such as molecules of water, or silicon with under four anions."], "this_stack": {"electron_barrier_ev": 0.407, "hole_barrier_ev": 2.724, "r2scan_gap_at_one_k_point_ev": 1.649}, "mean_of_all_stacks": {"electron_barrier_ev": 0.365, "hole_barrier_ev": 2.767, "percent_with_a_gap": 100.0}, "partly_crystallised": false, "strongest_bragg_peak_of_the_cations": 0.347, "closest_pair_across_without_hydrogen": {"atoms": "S–O", "angstrom": 2.93}, "hydrogens_on_no_anion": 0, "oxygens_with_two_or_more_hydrogens": 1, "silicons_with_under_four_anions": 0, "quench_ps": 14.1, "structure_from_learned_potential": {"lattice_angstrom": [[11.0, 0.0, 0.0], [-5.5, 9.526, 0.0], [0.0, 0.0, 27.192]], "sites_fractional": [["Mo", 0.1601, 0.6811, 0.0545], ["S", 0.8249, 0.3463, 0.9967], ["S", 0.826, 0.3463, 0.1107], ["Mo", 0.3256, 0.0132, 0.0549], ["S", 0.9937, 0.6817, 0.9975], ["S", 0.9928, 0.6799, 0.112], ["Mo", 0.1592, 0.1792, 0.0543], ["S", 0.8276, 0.8472, 0.9981], ["S", 0.8269, 0.8478, 0.1124], ["Mo", 0.327, 0.5142, 0.0544], ["S", 0.9922, 0.1785, 0.9967], ["S", 0.9939, 0.1825, 0.1109], ["Mo", 0.4928, 0.8476, 0.0556], ["S", 0.161, 0.5153, 0.997], ["S", 0.158, 0.5115, 0.1105], ["Mo", 0.4934, 0.3474, 0.0544], ["S", 0.1592, 0.0122, 0.9975], ["S", 0.1599, 0.0145, 0.1121], ["Mo", 0.6604, 0.6812, 0.0551], ["S", 0.3249, 0.3457, 0.9974], ["S", 0.3265, 0.3472, 0.1115], ["Mo", 0.8261, 0.013, 0.0549], ["S", 0.4942, 0.6836, 0.9984], ["S", 0.4926, 0.6802, 0.1124], ["Mo", 0.6588, 0.1789, 0.0543], ["S", 0.3274, 0.8477, 0.9979], ["S", 0.3256, 0.8476, 0.1122], ["Mo", 0.8266, 0.5138, 0.0543], ["S", 0.4916, 0.1798, 0.9978], ["S", 0.4931, 0.1809, 0.1117], ["Mo", 0.9934, 0.8474, 0.0552], ["S", 0.6606, 0.5148, 0.9976], ["S", 0.6607, 0.5137, 0.1114], ["Mo", 0.9924, 0.3463, 0.0533], ["S", 0.6587, 0.0114, 0.9978], ["S", 0.66, 0.0144, 0.1123], ["O", 0.9957, 0.019, 0.8719], ["Nb", 0.5683, 0.6133, 0.7633], ["Si", 0.2456, 0.5433, 0.2546], ["O", 0.4082, 0.6243, 0.2722], ["O", 0.7085, 0.037, 0.3253], ["O", 0.259, 0.6146, 0.4758], ["O", 0.6742, 0.7923, 0.7934], ["Nb", 0.8812, 0.6327, 0.7953], ["Nb", 0.8561, 0.4981, 0.5657], ["O", 0.8071, 0.7375, 0.2326], ["O", 0.7395, 0.398, 0.5153], ["O", 0.8995, 0.4054, 0.6138], ["O", 0.4398, 0.1693, 0.7166], ["O", 0.3588, 0.7045, 0.6416], ["O", 0.1383, 0.5279, 0.2977], ["O", 0.4434, 0.6435, 0.7258], ["O", 0.7286, 0.3013, 0.3196], ["O", 0.3047, 0.8012, 0.7247], ["O", 0.1934, 0.164, 0.7445], ["Nb", 0.6673, 0.1657, 0.37], ["O", 0.5469, 0.8804, 0.5764], ["Nb", 0.3806, 0.2155, 0.7742], ["O", 0.7077, 0.3456, 0.6894], ["O", 0.9812, 0.5765, 0.8384], ["O", 0.6903, 0.3914, 0.2178], ["O", 0.4382, 0.0367, 0.5339], ["Nb", 0.8287, 0.0246, 0.2747], ["Si", 0.5155, 0.77, 0.6194], ["O", 0.1491, 0.9137, 0.6669], ["Nb", 0.7876, 0.322, 0.2515], ["O", 0.9236, 0.5771, 0.2866], ["Nb", 0.3389, 0.44, 0.8659], ["O", 0.42, 0.5641, 0.8185], ["O", 0.1198, 0.0008, 0.5644], ["O", 0.4661, 0.4072, 0.7561], ["O", 0.492, 0.0136, 0.3603], ["O", 0.8638, 0.8685, 0.6344], ["O", 0.1925, 0.3821, 0.2362], ["Nb", 0.5871, 0.0717, 0.5749], ["O", 0.0329, 0.1355, 0.6538], ["O", 0.2959, 0.7686, 0.8341], ["O", 0.2167, 0.8222, 0.5822], ["Nb", 0.1388, 0.0505, 0.6294], ["O", 0.9605, 0.3757, 0.2142], ["Nb", 0.8769, 0.7228, 0.2921], ["O", 0.7522, 0.1003, 0.6278], ["O", 0.1556, 0.5488, 0.7697], ["Nb", 0.815, 0.8805, 0.845], ["Nb", 0.6634, 0.1631, 0.8306], ["O", 0.4466, 0.9317, 0.2417], ["O", 0.0791, 0.6194, 0.3941], ["O", 0.7075, 0.6606, 0.7111], ["O", 0.685, 0.6223, 0.3133], ["Nb", 0.2672, 0.8368, 0.6441], ["O", 0.5637, 0.2453, 0.8096], ["O", 0.4873, 0.5205, 0.9108], ["O", 0.9397, 0.2349, 0.2911], ["O", 0.2971, 0.0202, 0.8003], ["O", 0.2029, 0.4028, 0.6992], ["O", 0.5595, 0.6567, 0.6009], ["O", 0.0172, 0.6034, 0.5329], ["O", 0.6087, 0.1369, 0.897], ["Nb", 0.5038, 0.8702, 0.3164], ["O", 0.7302, 0.76, 0.8922], ["Nb", 0.7771, 0.2716, 0.4691], ["O", 0.5608, 0.0006, 0.7921], ["O", 0.2723, 0.109, 0.4774], ["O", 0.4421, 0.9952, 0.6374], ["Nb", 0.1104, 0.671, 0.3292], ["O", 0.7706, 0.0408, 0.8536], ["O", 0.5627, 0.456, 0.649], ["O", 0.8157, 0.6133, 0.6073], ["O", 0.8744, 0.0611, 0.729], ["O", 0.5458, 0.5207, 0.2137], ["O", 0.322, 0.1904, 0.6317], ["O", 0.0707, 0.2911, 0.7936], ["O", 0.9157, 0.5826, 0.7337], ["O", 0.6321, 0.8374, 0.6647], ["O", 0.6063, 0.2485, 0.5998], ["Nb", 0.9035, 0.444, 0.6842], ["O", 0.7035, 0.1431, 0.2333], ["Nb", 0.0678, 0.2258, 0.7314], ["Nb", 0.8187, 0.0075, 0.6631], ["O", 0.7843, 0.1505, 0.4189], ["O", 0.8983, 0.9268, 0.3045], ["O", 0.2987, 0.7913, 0.3193], ["O", 0.9596, 0.4121, 0.4643], ["O", 0.9336, 0.8177, 0.8059], ["O", 0.3205, 0.2777, 0.8411], ["O", 0.6511, 0.2773, 0.4224], ["O", 0.727, 0.148, 0.5251], ["O", 0.9422, 0.3231, 0.7128], ["O", 0.8541, 0.3079, 0.8239], ["Si", 0.0229, 0.2803, 0.2379], ["Nb", 0.2443, 0.9748, 0.5158], ["Nb", 0.1098, 0.62, 0.4661], ["O", 0.5266, 0.7632, 0.3559], ["O", 0.1622, 0.4453, 0.8762], ["O", 0.2456, 0.6478, 0.2113], ["Nb", 0.2533, 0.5909, 0.7072], ["O", 0.6448, 0.8586, 0.2565], ["O", 0.1109, 0.6066, 0.6695], ["Nb", 0.7054, 0.6729, 0.6425], ["Nb", 0.5957, 0.6524, 0.2578], ["Nb", 0.0507, 0.4484, 0.8242], ["O", 0.6954, 0.5538, 0.8061], ["O", 0.0588, 0.8139, 0.3239], ["O", 0.9592, 0.1182, 0.2187], ["O", 0.1663, 0.8174, 0.4738], ["Nb", 0.358, 0.891, 0.7874], ["Nb", 0.5261, 0.2783, 0.6564], ["H", 0.3854, 0.8548, 0.2201], ["H", 0.6316, 0.4364, 0.2138], ["H", 0.1555, 0.6115, 0.1955], ["H", 0.5325, 0.9987, 0.2244], ["H", 0.8498, 0.107, 0.8732], ["H", 0.55, 0.166, 0.9137], ["H", 0.0877, 0.0523, 0.8581], ["H", 0.5795, 0.6076, 0.9057]]}, "structure_after_r2scan": {"lattice_angstrom": [[11.0, 0.0, 0.0], [-5.5, 9.526, 0.0], [0.0, 0.0, 27.192]], "sites_fractional": [["Mo", 0.1527, 0.6995, 0.0527], ["S", 0.8183, 0.3653, 0.9948], ["S", 0.8198, 0.3649, 0.1097], ["Mo", 0.3189, 0.0323, 0.0532], ["S", 0.9859, 0.6998, 0.9956], ["S", 0.9862, 0.6981, 0.1108], ["Mo", 0.1519, 0.1983, 0.053], ["S", 0.8202, 0.8663, 0.9965], ["S", 0.8194, 0.8657, 0.1113], ["Mo", 0.3195, 0.5323, 0.0526], ["S", 0.9848, 0.1969, 0.9951], ["S", 0.9865, 0.2009, 0.11], ["Mo", 0.4859, 0.8656, 0.0536], ["S", 0.1531, 0.5334, 0.995], ["S", 0.1508, 0.5305, 0.1089], ["Mo", 0.4861, 0.3663, 0.0527], ["S", 0.1518, 0.0312, 0.9958], ["S", 0.1528, 0.0329, 0.1109], ["Mo", 0.6532, 0.6993, 0.0535], ["S", 0.3166, 0.3637, 0.9954], ["S", 0.3193, 0.3658, 0.1102], ["Mo", 0.8194, 0.032, 0.0537], ["S", 0.4873, 0.7009, 0.996], ["S", 0.4854, 0.698, 0.1109], ["Mo", 0.6527, 0.1986, 0.0528], ["S", 0.3202, 0.8664, 0.9956], ["S", 0.3186, 0.8657, 0.1107], ["Mo", 0.8199, 0.5321, 0.053], ["S", 0.4854, 0.1989, 0.9957], ["S", 0.4864, 0.1998, 0.1104], ["Mo", 0.986, 0.8656, 0.0537], ["S", 0.6547, 0.5336, 0.9961], ["S", 0.6533, 0.5317, 0.1104], ["Mo", 0.9852, 0.365, 0.0518], ["S", 0.653, 0.0307, 0.9963], ["S", 0.6526, 0.0327, 0.111], ["O", 0.9977, 0.0154, 0.8704], ["Nb", 0.5713, 0.6053, 0.7633], ["Si", 0.2534, 0.5426, 0.2577], ["O", 0.4148, 0.6286, 0.2772], ["O", 0.7169, 0.0313, 0.3269], ["O", 0.2586, 0.609, 0.4808], ["O", 0.6704, 0.7837, 0.7934], ["Nb", 0.8887, 0.6376, 0.7917], ["Nb", 0.8493, 0.4904, 0.565], ["O", 0.8012, 0.7274, 0.2346], ["O", 0.7303, 0.386, 0.5162], ["O", 0.8981, 0.4003, 0.6131], ["O", 0.4407, 0.1639, 0.7181], ["O", 0.3606, 0.6915, 0.6398], ["O", 0.1403, 0.524, 0.299], ["O", 0.4486, 0.6346, 0.7235], ["O", 0.7405, 0.2971, 0.3201], ["O", 0.3101, 0.7911, 0.7238], ["O", 0.1901, 0.1542, 0.7463], ["Nb", 0.6746, 0.1602, 0.37], ["O", 0.5479, 0.8729, 0.5751], ["Nb", 0.3789, 0.208, 0.777], ["O", 0.7088, 0.3456, 0.6905], ["O", 0.9913, 0.585, 0.8348], ["O", 0.6956, 0.3807, 0.2197], ["O", 0.4353, 0.0304, 0.5357], ["Nb", 0.8319, 0.0204, 0.2738], ["Si", 0.517, 0.7599, 0.6172], ["O", 0.1469, 0.9003, 0.6671], ["Nb", 0.7966, 0.3115, 0.2517], ["O", 0.9346, 0.581, 0.2856], ["Nb", 0.3377, 0.4358, 0.8665], ["O", 0.4181, 0.5525, 0.8171], ["O", 0.1175, 0.9905, 0.5659], ["O", 0.4668, 0.3987, 0.7557], ["O", 0.4997, 0.0115, 0.3599], ["O", 0.8709, 0.8654, 0.6358], ["O", 0.2022, 0.3815, 0.2394], ["Nb", 0.5829, 0.063, 0.5768], ["O", 0.032, 0.1287, 0.6553], ["O", 0.3152, 0.7669, 0.8312], ["O", 0.214, 0.8101, 0.5816], ["Nb", 0.1348, 0.0386, 0.6311], ["O", 0.9668, 0.3672, 0.2126], ["Nb", 0.8826, 0.7199, 0.2939], ["O", 0.7502, 0.0912, 0.6293], ["O", 0.1616, 0.5437, 0.7689], ["Nb", 0.8172, 0.8815, 0.8434], ["Nb", 0.6663, 0.1643, 0.831], ["O", 0.4441, 0.9199, 0.2428], ["O", 0.0808, 0.6065, 0.396], ["O", 0.7129, 0.6581, 0.7111], ["O", 0.6951, 0.6174, 0.3168], ["Nb", 0.2622, 0.8207, 0.6435], ["O", 0.5615, 0.2431, 0.8114], ["O", 0.4894, 0.5204, 0.9096], ["O", 0.9426, 0.2339, 0.2904], ["O", 0.2992, 0.0108, 0.7991], ["O", 0.204, 0.3924, 0.7004], ["O", 0.5636, 0.6491, 0.598], ["O", 0.0066, 0.6019, 0.5318], ["O", 0.6063, 0.1343, 0.8966], ["Nb", 0.5106, 0.8613, 0.3173], ["O", 0.7381, 0.7591, 0.89], ["Nb", 0.7774, 0.2617, 0.4704], ["O", 0.571, 0.0074, 0.7891], ["O", 0.2685, 0.1011, 0.4785], ["O", 0.439, 0.9776, 0.6377], ["Nb", 0.1161, 0.6681, 0.3318], ["O", 0.7697, 0.0401, 0.8534], ["O", 0.5601, 0.4543, 0.6503], ["O", 0.8155, 0.6081, 0.6079], ["O", 0.8721, 0.0528, 0.7303], ["O", 0.5365, 0.506, 0.2203], ["O", 0.3184, 0.1779, 0.6343], ["O", 0.0692, 0.288, 0.7941], ["O", 0.925, 0.5848, 0.7304], ["O", 0.6345, 0.8256, 0.6626], ["O", 0.5997, 0.2377, 0.6035], ["Nb", 0.904, 0.4386, 0.6831], ["O", 0.7099, 0.1308, 0.2348], ["Nb", 0.0658, 0.2175, 0.7328], ["Nb", 0.8201, 0.0011, 0.6639], ["O", 0.7876, 0.1423, 0.4211], ["O", 0.9047, 0.9242, 0.3031], ["O", 0.3045, 0.7858, 0.3237], ["O", 0.9585, 0.4047, 0.4688], ["O", 0.933, 0.8202, 0.801], ["O", 0.3186, 0.2722, 0.8409], ["O", 0.6558, 0.2705, 0.4224], ["O", 0.7228, 0.14, 0.5271], ["O", 0.9433, 0.3175, 0.7117], ["O", 0.8557, 0.3127, 0.8243], ["Si", 0.0331, 0.2783, 0.2385], ["Nb", 0.2416, 0.9673, 0.5165], ["Nb", 0.1108, 0.6141, 0.4677], ["O", 0.5357, 0.7617, 0.3593], ["O", 0.1652, 0.4483, 0.8758], ["O", 0.2556, 0.6454, 0.2132], ["Nb", 0.2585, 0.582, 0.7062], ["O", 0.6472, 0.8525, 0.2588], ["O", 0.1169, 0.5978, 0.6678], ["Nb", 0.7065, 0.6686, 0.6426], ["Nb", 0.601, 0.6446, 0.2611], ["Nb", 0.0541, 0.4508, 0.8239], ["O", 0.702, 0.5501, 0.8033], ["O", 0.058, 0.8068, 0.3302], ["O", 0.9708, 0.1155, 0.2206], ["O", 0.1681, 0.812, 0.4737], ["Nb", 0.3694, 0.8892, 0.7847], ["Nb", 0.5238, 0.2767, 0.6592], ["H", 0.3822, 0.8399, 0.2223], ["H", 0.6338, 0.421, 0.2167], ["H", 0.172, 0.6064, 0.1931], ["H", 0.5286, 0.9836, 0.2245], ["H", 0.8435, 0.1013, 0.8759], ["H", 0.5491, 0.1654, 0.9136], ["H", 0.0918, 0.0634, 0.8573], ["H", 0.5816, 0.6062, 0.9035]]}, "definitions": "The barrier for holes is the channel's valence edge less the insulator's, and that for electrons is the insulator's conduction edge less the channel's. By our own rule, the glass's valence edge passes over one filled level for every 20 anions, which in oxides usually puts it 0.2 to 0.7 eV under the highest, and with nitrogen can put it further. Its conduction edge passes over up to as many empty levels that are spread over fewer than ten atoms.", "run_times": ["r²SCAN and HSE06 on the channel in our DFT code, 2 runs (3 to 12 atoms): 8 to 30 s each on 16 vCPUs (AMD EPYC, Intel Xeon).", "melt, quench and vibrations of the glass with PET-MAD, 6 runs (100 atoms): 766 to 1,734 s each on 4 vCPUs (AMD EPYC, Intel Xeon).", "r²SCAN relaxation of the glass in our DFT code, 6 runs (100 atoms): 225 to 1,044 s each on 16 vCPUs (AMD EPYC, Intel Xeon).", "levels of the glass in our DFT code, once with HSE06 and twice with dielectric-dependent PBE0, 6 runs (100 atoms): 267 to 774 s each on 16 vCPUs (AMD EPYC, Intel Xeon).", "melt and quench of the film with PET-MAD, 16 runs (119 atoms): 1,344 to 2,400 s each on 4 vCPUs (AMD EPYC).", "relaxation of the sheet on the film with PET-MAD and D3, 16 runs (155 atoms): 226 to 376 s each on 4 vCPUs (AMD EPYC, Intel Xeon).", "r²SCAN+rVV10 relaxation of the stack in our DFT code, 16 runs (155 atoms): 56 to 129 s each on 16 vCPUs (AMD EPYC, Intel Xeon)."]}